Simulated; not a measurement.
{"property": "binding energies and charge levels of a defect pair", "host": "α-Al₂O₃", "formula": "Al2O3", "space_group": "R-3c", "defect": "a vacancy of O next to a vacancy of O", "symbol": "v_O–v_O", "method": "The defects' values and the gaps are calculated by DFT, and not measured. The main ones are the hybrid HSE06's, with PBE0's and r²SCAN's beside them where those were obtained. The program is the DFT code, a plane-wave PAW code, at 420 eV, with one mean-value k-point in each supercell. In every functional the cell is held at r²SCAN's lattice, and the host's sites and the distances between them are r²SCAN's. At each charge r²SCAN relaxed many starts in the small cell (sites, bonds made or broken, spins and random moves), and the best of those in the main cell. HSE06 then relaxed the best few at the charges that might be stable, with further starts where a carrier might settle on one atom. PBE0, whose gap is wider, relaxed HSE06's lowest states again. Charged cells have Kumagai and Oba's correction (Phys. Rev. B 89, 195205), by our own code, with the static permittivity. Band edges are the perfect crystal's in the same functional, a hybrid's from a coarse mesh plus r²SCAN's change to a fine one, and they aren't shifted to the measured gap. As a check of the size, r²SCAN's lowest structures were relaxed again in the large cell. There is no spin–orbit coupling, dispersion term or vibrational energy. Each run's spin is collinear and fixed. Open shells with no net spin were tried only on dangling bonds in a covalent crystal, or where some moments had turned over by themselves. Holes on separate anions were mostly tried only with parallel spins, so their net spin is undecided.", "known_error": "Against 60 measured levels of pairs, most of them in Si and none a deep one in an oxide, this method's HSE06 missed by 0.09 eV on average and by at most 0.42, so close levels or spins may be in the wrong order, and 14 of the 60 came out metastable or at or beyond a band's edge. Against 18 measured binding energies HSE06 missed by 0.21 eV on average and by at most 0.74, nearly always binding too strongly. Other functionals' values weren't checked against measurements. Levels in wide-gap oxides and nitrides are probably less sure, since they move with the share of exact exchange. The large cell moved about 95% of r²SCAN's levels and bindings by 0.09 eV or less, though it tends to move a layered host's further. Searching 61 defects again, with three times the random moves, found a lower state in HSE06 for 5 of them, by 0.2 to 0.5 eV, and at 7 of 183 stable charges.", "definitions": "The two parts are nearest neighbours of their kinds of site, and an interstitial lies beside its partner or on an atom beside it. A binding energy is the separate parts' energy less the pair's, so it's positive where they attract. At a fixed charge the parts share it in the cheapest way that their counted states allow, which may leave a hole (h⁺) or an electron (e⁻) to the crystal. At a given Fermi level each has its own stable charge, and electrons come and go at that level. A neutral defect is the lowest of its neutral state and its charged ones with their carriers given to the crystal, at the band's edge or self-trapped. Each charge has the lowest sites, shape and spin that were found for it, so a level may join states on unlike sites. Levels are thermodynamic. Stable charges, structures and unlabelled values are HSE06's. A level at or just beyond an edge is of a localised state, and may lie inside the real gap, above all where HSE06's is too narrow. Another functional's values are for the same charges, from its own valence band, and may lie outside its own gap. They're left out where no such state was obtained in it, or its lowest isn't counted. A state isn't counted if a carrier has over 30% of its weight spread on the far half of the atoms, so shallow, hydrogen-like levels are missing, and such a donor or acceptor shows as charged across the gap. Nor is one in which the host breaks down at an extreme charge, by joining its anions with more holes than the parts bring or by further atoms leaving their sites, though most that have a milder charge's shape do count, as do most pairs with v_O at +2. Such states weren't searched in full. A state's energy is its cell's less the perfect cell's, with its electrons exchanged at the valence band's top and no reservoir for its atoms. Its nearest atoms are in Å from its middle. An atom's moment is the spin in its share of the cell, which can be a neighbour's dangling bond's. A small v is a vacancy.", "notes_with_values_in_HSE06_unless_they_name_another_method": ["Some of these results are doubtful; see the notes after them."], "band_gap_eV": {"HSE06": 8.11, "PBE0": 8.86, "r2SCAN": 7.14}, "binding_energies": {"at_fixed_charge": [{"reaction": "v_O(+2) + v_O(+2) → v_O–v_O(+4)", "binding_eV": {"HSE06": -0.67, "PBE0": -0.68, "r2SCAN": -0.73, "r2SCAN_in_the_large_cell": -0.67}}, {"reaction": "v_O(+1) + v_O(+1) → v_O–v_O(+2)", "binding_eV": {"HSE06": 0.32, "PBE0": 0.32, "r2SCAN": 0.21, "r2SCAN_in_the_large_cell": 0.22}}, {"reaction": "v_O(0) + v_O(+1) → v_O–v_O(+1)", "binding_eV": {"HSE06": 0.63, "PBE0": 0.62, "r2SCAN": 0.64, "r2SCAN_in_the_large_cell": 0.65}}, {"reaction": "v_O(0) + v_O(0) → v_O–v_O(0)", "binding_eV": {"HSE06": 0.37, "PBE0": 0.36, "r2SCAN": 0.39, "r2SCAN_in_the_large_cell": 0.4}}, {"reaction": "v_O(-1) + v_O(0) → v_O–v_O(-1)", "binding_eV": {"HSE06": 1.17, "PBE0": 1.17, "r2SCAN": 1.17, "r2SCAN_in_the_large_cell": 1.19}}, {"reaction": "v_O(-2) + v_O(0) → v_O–v_O(-2)", "binding_eV": {"HSE06": 1.53, "PBE0": 1.53, "r2SCAN": 1.55, "r2SCAN_in_the_large_cell": 1.58}}, {"reaction": "v_O(-2) + v_O(-2) → v_O–v_O(-4)", "binding_eV": {"HSE06": 1.12, "PBE0": 1.12, "r2SCAN": 1.21, "r2SCAN_in_the_large_cell": 1.31}}], "by_fermi_level_in_HSE06": [{"fermi_level": "the valence band's top", "reaction": "v_O(+2) + v_O(+2) → v_O–v_O(+4)", "binding_eV": {"HSE06": -0.67}}, {"fermi_level": "mid-gap", "reaction": "v_O(+1) + v_O(+1) + e⁻ → v_O–v_O(+1)", "binding_eV": {"HSE06": 0.62}}, {"fermi_level": "the conduction band's bottom", "reaction": "v_O(-2) + v_O(-2) → v_O–v_O(-4)", "binding_eV": {"HSE06": 1.12}}], "between_neutral_defects_in_HSE06": {"binding_eV": {"HSE06": 0.37}, "with_their_carriers_in_the_crystal": []}}, "stable_charges_in_HSE06": [4, 2, 1, 0, -1, -2, -4], "charge_transition_levels": [{"transition": "(+4/+2)", "above_valence_band_eV": {"HSE06": 2.97, "PBE0": 3.35, "r2SCAN": 2.13, "r2SCAN_in_the_large_cell": 2.17}, "below_conduction_band_in_HSE06_eV": 5.14}, {"transition": "(+2/+1)", "above_valence_band_eV": {"HSE06": 3.75, "PBE0": 4.13, "r2SCAN": 2.88, "r2SCAN_in_the_large_cell": 2.89}, "below_conduction_band_in_HSE06_eV": 4.36}, {"transition": "(+1/0)", "above_valence_band_eV": {"HSE06": 4.31, "PBE0": 4.69, "r2SCAN": 3.57, "r2SCAN_in_the_large_cell": 3.56}, "below_conduction_band_in_HSE06_eV": 3.79}, {"transition": "(0/-1)", "above_valence_band_eV": {"HSE06": 7.1, "PBE0": 7.49, "r2SCAN": 6.32, "r2SCAN_in_the_large_cell": 6.32}, "below_conduction_band_in_HSE06_eV": 1.0}, {"transition": "(-1/-2)", "above_valence_band_eV": {"HSE06": 7.5, "PBE0": 7.89, "r2SCAN": 6.83, "r2SCAN_in_the_large_cell": 6.81}, "below_conduction_band_in_HSE06_eV": 0.61}, {"transition": "(-2/-4)", "above_valence_band_eV": {"HSE06": 8.09, "PBE0": 8.48, "r2SCAN": 7.33, "r2SCAN_in_the_large_cell": 7.29}, "below_conduction_band_in_HSE06_eV": 0.01}], "levels_of_metastable_charges_between": [{"transition": "(+4/+3)", "above_valence_band_eV": {"HSE06": 3.27, "r2SCAN": 2.36}, "below_conduction_band_in_HSE06_eV": 4.84}, {"transition": "(+3/+2)", "above_valence_band_eV": {"HSE06": 2.67, "r2SCAN": 1.91}, "below_conduction_band_in_HSE06_eV": 5.44}, {"transition": "(-3/-4)", "above_valence_band_eV": {"HSE06": 8.04, "r2SCAN": 7.38}, "below_conduction_band_in_HSE06_eV": 0.06}], "parts_alone": {"v_O": {"stable_charges_in_HSE06": [2, 1, 0, -2], "charge_transition_levels": [{"transition": "(+2/+1)", "above_valence_band_eV": {"HSE06": 3.46, "PBE0": 3.85, "r2SCAN": 2.6, "r2SCAN_in_the_large_cell": 2.61}, "below_conduction_band_in_HSE06_eV": 4.64}, {"transition": "(+1/0)", "above_valence_band_eV": {"HSE06": 4.05, "PBE0": 4.43, "r2SCAN": 3.31, "r2SCAN_in_the_large_cell": 3.31}, "below_conduction_band_in_HSE06_eV": 4.05}, {"transition": "(0/-2)", "above_valence_band_eV": {"HSE06": 7.89, "PBE0": 8.27, "r2SCAN": 7.15, "r2SCAN_in_the_large_cell": 7.16}, "below_conduction_band_in_HSE06_eV": 0.22}], "levels_of_metastable_charges_between": [{"transition": "(0/-1)", "above_valence_band_eV": {"HSE06": 7.91, "PBE0": 8.3, "r2SCAN": 7.1, "r2SCAN_in_the_large_cell": 7.11}, "below_conduction_band_in_HSE06_eV": 0.19}, {"transition": "(-1/-2)", "above_valence_band_eV": {"HSE06": 7.86, "PBE0": 8.25, "r2SCAN": 7.21, "r2SCAN_in_the_large_cell": 7.21}, "below_conduction_band_in_HSE06_eV": 0.25}]}}, "states": [{"method": "HSE06", "charge": 4, "stable_for_fermi_levels_eV": [0.0, 2.97], "net_spin_μB": 0, "structure": "One O lies between the sites, with 2 Al at 1.72 Å. A 4-fold site of O is empty, 1.46 Å from the O. A 4-fold site of O is empty, 1.46 Å from the O. A 4-fold site of O is empty, 1.46 Å from the O.", "energy_eV": {"HSE06": 1129.265}, "of_which_Kumagai_Oba_correction_eV": 2.151, "nearest_atoms": ["O 0.00 0.00 0.00", "Al 0.00 0.00 -1.72", "Al 0.00 0.00 1.72", "Al 2.48 -1.56 0.97", "Al 0.11 -2.93 -0.98", "Al 0.11 2.93 0.97", "Al -2.59 -1.37 0.97", "Al 2.48 1.56 -0.98", "Al -2.59 1.37 -0.98"], "next_state_found": {"method": "HSE06", "higher_by_eV": {"HSE06": 0.1}, "net_spin_μB": 0, "structure": "A 4-fold site of O is empty. A 4-fold site of O is empty. The two empty sites are 2.53 Å apart."}}, {"method": "HSE06", "charge": 3, "stable_for_fermi_levels_eV": null, "net_spin_μB": 1, "structure": "A 4-fold site of O is empty. A 4-fold site of O is empty. The two empty sites are 2.62 Å apart. Its largest moments, in μB, are 0.26 on Al and 0.26 on Al.", "energy_eV": {"HSE06": 1132.531}, "of_which_Kumagai_Oba_correction_eV": 1.181}, {"method": "HSE06", "charge": 2, "stable_for_fermi_levels_eV": [2.97, 3.75], "net_spin_μB": 0, "structure": "A 4-fold site of O is empty. A 4-fold site of O is empty. The two empty sites are 2.62 Å apart.", "energy_eV": {"HSE06": 1135.197}, "of_which_Kumagai_Oba_correction_eV": 0.445, "nearest_atoms": ["Al 0.00 -1.42 0.21", "Al 0.00 1.42 -0.20", "Al -2.56 -0.01 2.04", "Al 2.56 0.01 -2.04", "Al 0.06 1.47 2.53", "Al -0.06 -1.47 -2.53", "O 0.74 -2.55 -1.12", "O -0.74 2.55 1.12", "O 1.44 1.38 1.12", "O -1.44 -1.38 -1.12", "O 1.64 -1.23 -3.21", "O -1.64 1.23 3.21"], "next_state_found": {"method": "HSE06", "higher_by_eV": {"HSE06": 0.28}, "net_spin_μB": 0, "structure": "A 4-fold site of O is empty. A 4-fold site of O is empty. The two empty sites are 2.53 Å apart."}}, {"method": "HSE06", "charge": 1, "stable_for_fermi_levels_eV": [3.75, 4.31], "net_spin_μB": 1, "structure": "A 4-fold site of O is empty. A 4-fold site of O is empty. The two empty sites are 2.62 Å apart. Its largest moments, in μB, are 0.17 on Al, 0.17 on Al, 0.10 on Al and 0.10 on Al.", "energy_eV": {"HSE06": 1138.944}, "of_which_Kumagai_Oba_correction_eV": 0.059, "nearest_atoms": ["Al -0.02 -1.35 0.24", "Al 0.02 1.35 -0.24", "Al -2.45 -0.01 1.98", "Al 2.45 0.01 -1.98", "Al 0.04 1.44 2.47", "Al -0.04 -1.44 -2.47", "O 0.72 -2.57 -1.10", "O -0.73 2.57 1.10", "O -1.45 -1.37 -1.11", "O 1.45 1.38 1.11", "O 1.64 -1.25 -3.23", "O -1.64 1.25 3.23"], "next_state_found": {"method": "HSE06", "higher_by_eV": {"HSE06": 0.21}, "net_spin_μB": 1, "structure": "A 4-fold site of O is empty. A 4-fold site of O is empty. The two empty sites are 2.53 Å apart. Its largest moments, in μB, are 0.16 on Al, 0.16 on Al, 0.14 on Al and 0.13 on Al."}}, {"method": "HSE06", "charge": 0, "stable_for_fermi_levels_eV": [4.31, 7.1], "net_spin_μB": 0, "structure": "A 4-fold site of O is empty. A 4-fold site of O is empty. The two empty sites are 2.62 Å apart.", "energy_eV": {"HSE06": 1143.257}, "of_which_Kumagai_Oba_correction_eV": 0, "nearest_atoms": ["Al 0.06 1.28 -0.30", "Al -0.06 -1.28 0.30", "Al 2.33 0.00 -1.90", "Al -2.33 0.00 1.90", "Al 0.01 1.40 2.40", "Al -0.01 -1.40 -2.40", "O 0.72 -2.60 -1.09", "O -0.72 2.60 1.09", "O -1.46 -1.37 -1.10", "O 1.46 1.37 1.10"], "next_state_found": {"method": "HSE06", "higher_by_eV": {"HSE06": 0.13}, "net_spin_μB": 0, "structure": "A 4-fold site of O is empty. A 4-fold site of O is empty. The two empty sites are 2.53 Å apart."}}, {"method": "HSE06", "charge": -1, "stable_for_fermi_levels_eV": [7.1, 7.5], "net_spin_μB": 1, "structure": "A 4-fold site of O is empty. A 4-fold site of O is empty. The two empty sites are 2.62 Å apart. Its largest moments, in μB, are 0.19 on Al, 0.19 on Al, 0.16 on Al and 0.16 on Al.", "energy_eV": {"HSE06": 1150.362}, "of_which_Kumagai_Oba_correction_eV": 0.266, "nearest_atoms": ["Al -0.18 -1.12 0.51", "Al 0.18 1.13 -0.50", "Al 2.34 0.01 -1.93", "Al -2.34 -0.01 1.93", "Al 0.04 -1.37 -2.34", "Al -0.04 1.37 2.34", "O -0.74 2.62 1.13", "O 0.74 -2.62 -1.13", "O -1.48 -1.36 -1.07", "O 1.48 1.37 1.07"], "next_state_found": {"method": "HSE06", "higher_by_eV": {"HSE06": 0.24}, "net_spin_μB": 1, "structure": "A 4-fold site of O is empty. A 4-fold site of O is empty. The two empty sites are 2.53 Å apart. Its largest moments, in μB, are 0.18 on Al, 0.18 on Al, 0.10 on Al and 0.10 on Al."}}, {"method": "HSE06", "charge": -2, "stable_for_fermi_levels_eV": [7.5, 8.09], "net_spin_μB": 0, "structure": "A 4-fold site of O is empty. A 4-fold site of O is empty. The two empty sites are 2.62 Å apart. Of the host's other atoms, these have drawn together: Al–Al from 3.22 to 2.64 Å, Al–Al from 3.50 to 2.85 Å, Al–Al from 3.50 to 2.86 Å and Al–Al from 3.22 to 2.64 Å. Of the host's other atoms, these have drawn apart: Al–O from 1.97 to 2.69 Å and O–Al from 1.97 to 2.69 Å.", "energy_eV": {"HSE06": 1157.861}, "of_which_Kumagai_Oba_correction_eV": 0.868, "nearest_atoms": ["Al -0.29 -0.97 0.64", "Al 0.29 0.98 -0.64", "Al -0.07 1.34 2.29", "Al 0.07 -1.34 -2.29", "Al 2.36 0.01 -1.97", "Al -2.36 -0.01 1.97", "O -0.77 2.65 1.18", "O 0.77 -2.65 -1.18", "O -1.52 -1.38 -1.09", "O 1.52 1.38 1.09"], "next_state_found": {"method": "HSE06", "higher_by_eV": {"HSE06": 0.12}, "net_spin_μB": 0, "structure": "A 4-fold site of O is empty. A 4-fold site of O is empty. The two empty sites are 2.53 Å apart. Of the host's other atoms, these have drawn together: Al–Al from 3.22 to 2.64 Å, Al–Al from 3.50 to 2.80 Å, Al–Al from 3.50 to 2.80 Å and Al–Al from 3.22 to 2.63 Å. Of the host's other atoms, these have drawn apart: Al–O from 1.97 to 2.72 Å and Al–O from 1.97 to 2.71 Å."}}, {"method": "HSE06", "charge": -3, "stable_for_fermi_levels_eV": null, "net_spin_μB": 1, "structure": "A 4-fold site of O is empty. A 4-fold site of O is empty. The two empty sites are 2.53 Å apart. Of the host's other atoms, these have drawn together: Al–Al from 3.22 to 2.55 Å, Al–Al from 3.22 to 2.69 Å, Al–Al from 3.50 to 2.65 Å, Al–Al from 3.50 to 2.66 Å and Al–Al from 3.22 to 2.55 Å. Of the host's other atoms, these have drawn apart: Al–O from 1.97 to 2.60 Å, Al–O from 1.97 to 2.93 Å, Al–O from 1.97 to 2.59 Å and Al–O from 1.97 to 2.92 Å. Its largest moments, in μB, are 0.17 on Al, 0.17 on Al, 0.16 on Al and 0.15 on Al.", "energy_eV": {"HSE06": 1166.005}, "of_which_Kumagai_Oba_correction_eV": 1.731}, {"method": "HSE06", "charge": -4, "stable_for_fermi_levels_eV": [8.09, 8.11], "net_spin_μB": 0, "structure": "A 4-fold site of O is empty. A 4-fold site of O is empty. The two empty sites are 2.53 Å apart. Of the host's other atoms, these have drawn together: Al–Al from 3.22 to 2.50 Å, Al–Al from 3.22 to 2.50 Å, Al–Al from 3.50 to 2.57 Å, Al–Al from 3.50 to 2.57 Å and Al–Al from 3.22 to 2.50 Å. Of the host's other atoms, these have drawn apart: Al–O from 1.97 to 2.60 Å, Al–O from 1.97 to 2.81 Å, Al–O from 1.97 to 3.05 Å, O–Al from 1.97 to 2.60 Å and Al–O from 1.97 to 2.81 Å, and 1 more pairs.", "energy_eV": {"HSE06": 1174.046}, "of_which_Kumagai_Oba_correction_eV": 2.965, "nearest_atoms": ["Al -0.56 -1.52 -0.12", "Al 1.60 -0.28 0.12", "Al 2.01 1.99 -0.84", "Al -2.73 -0.75 0.83", "Al -0.33 0.47 1.48", "Al -0.24 0.52 -1.49", "O -1.07 1.84 0.00"]}, {"method": "HSE06", "charge": -5, "stable_for_fermi_levels_eV": null, "net_spin_μB": 1, "structure": "A 4-fold site of O is empty. A 4-fold site of O is empty. The two empty sites are 2.53 Å apart. Of the host's other atoms, these have drawn together: Al–Al from 3.22 to 2.45 Å, Al–Al from 3.50 to 2.52 Å, Al–Al from 3.22 to 2.45 Å, Al–Al from 3.22 to 2.47 Å and Al–Al from 3.50 to 2.52 Å. Of the host's other atoms, these have drawn apart: O–Al from 1.97 to 2.74 Å, O–Al from 1.97 to 2.74 Å, Al–O from 1.97 to 2.91 Å, Al–O from 1.97 to 3.10 Å and O–Al from 1.97 to 2.91 Å, and 1 more pairs. Its largest moments, in μB, are 0.18 on Al and 0.18 on Al.", "energy_eV": {"HSE06": 1183.132}, "of_which_Kumagai_Oba_correction_eV": 4.473}], "search": {"charges_tried": [-6, -5, -4, -3, -2, -1, 0, 1, 2, 3, 4], "r2SCAN_relaxations_in_the_small_cell": 473, "r2SCAN_relaxations_in_the_main_cell": 65, "HSE06_relaxations": 29}, "host_crystal": {"lattice": "relaxed in r²SCAN", "primitive_cell_Å": ["-4.7587 0.0000 0.0000", "2.3794 -4.1212 0.0000", "-2.3794 1.3737 4.3315"], "atoms_Å": ["Al -4.7587 0.0000 1.9243", "Al 0.0000 -2.7474 2.4072", "Al -2.3794 -1.3737 0.2415", "Al -2.3794 -1.3737 4.0901", "O -3.3008 0.0000 3.2487", "O -1.4579 -2.7474 1.0829", "O -3.1083 -2.8586 3.2487", "O -1.6504 0.1112 1.0829", "O -0.7289 -1.2626 3.2487", "O -4.0298 -1.4849 1.0829"], "static_permittivity_in_r2SCAN_xx_yy_zz": [9.3, 9.3, 11.3], "supercells": {"small": {"atoms": 80, "nearest_image_Å": 9.5}, "main": {"atoms": 190, "nearest_image_Å": 12.7, "matrix": [[-2, -3, -1], [0, 2, -1], [3, 0, -1]], "k_point": [0.23, -0.23, -0.25]}, "large": {"atoms": 380, "nearest_image_Å": 16.1}}}, "notes_on_the_results": {"notes_with_values_in_HSE06_unless_they_name_another_method": ["v_O–v_O(-4) has a charge correction of 3.0 eV, so its energy is less sure.", "v_O–v_O(-4) has a state in which atoms of the host have left their sites to take the further electrons, which isn't counted. It would lie under the more positive charges for a Fermi level above 8.02 eV. The state that is given lies 0.14 eV above it.", "v_O(-4) has a state in which atoms of the host have left their sites to take the further electrons, which isn't counted. It would lie under the more positive charges for a Fermi level above 8.07 eV."]}, "run_times": ["search of many r²SCAN relaxations, four at a time, in the small cell, 14 runs (78 to 79 atoms): 308 to 774 s each on 16 vCPUs (AMD EPYC).", "r²SCAN relaxation, in the main cell, 66 runs: 32 to 291 s each on 8 vCPUs (AMD EPYC).", "HSE06 band edges, in the primitive cell (10 atoms): 9 s on 32 vCPUs (AMD EPYC).", "r²SCAN band edges, in the primitive cell, 2 runs (10 atoms): 8 to 29 s each on 32 vCPUs (AMD EPYC).", "HSE06 relaxation, in the main cell, 30 runs: 5 to 19 s each on one H100.", "r²SCAN relaxation, in the large cell: 32 s on 32 vCPUs (AMD EPYC).", "r²SCAN relaxation, in the large cell, 7 runs: 5 to 8 s each on one H100.", "PBE0 relaxation, in the main cell, 8 runs: 5 to 7 s each on one H100.", "PBE0 band edges, in the primitive cell (10 atoms): 10 s on 32 vCPUs (AMD EPYC)."]}